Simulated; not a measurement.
{"formula": "VMnNiPt", "space_group": "Pmmm", "property": "surface energy and work function", "of": {"face": "(1 1 1)", "termination": "VMnNiPt, with VMnNiPt at 2.16 Å beneath it as cut"}, "method": {"name": "r²SCAN on a slab", "program": "dft", "known_error": "In our r²SCAN tests on four faces of Fe and Ni, work functions were 0.25 to 1.0 eV too low, and Fe's mean surface energy matched measurement; other magnets' are untested."}, "notes": ["The slab was started in the crystal's magnetic order, and no other was tried at the face.", "The surface stress is rough: in our test on one face of a metal, it went from 0.8 to 1.9 N/m with the mesh and the thickness.", "The moments are sizes, for each element's outermost atoms, however deep those lie. Each is within a sphere whose radius is about 0.4 of its atom's shortest bond, so a change in that bond at the face changes the value by that alone.", "The cut breaks 8.2 Mn–Ni (2.65 Å), 8.2 Mn–Pt (2.66 Å), 8.2 Ni–Pt (2.63 Å), 8.2 V–Mn (2.63 Å), 8.2 V–Ni (2.66 Å) and 8.2 V–Pt (2.65 Å) bonds per nm², for the two new faces together.", "The slab is bare and stoichiometric. A learned potential (PET-OMat) chose its cut and starting positions, from which r²SCAN relaxed it. A reconstruction may have been missed, and no other thickness was tried.", "The values leave out spin–orbit coupling.", "The remaining notes are on the crystal's structure and ground state.", "r²SCAN can give a metal moments that are too large, or that the real one lacks, and can choose the wrong order."], "structure": {"cell": {"a": 3.73, "b": 3.722, "c": 3.786}, "sites": [["V", "1a", 0, 0, 0], ["Mn", "1f", 0.5, 0.5, 0], ["Ni", "1d", 0.5, 0, 0.5], ["Pt", "1g", 0, 0.5, 0.5]], "relaxed_in": "r²SCAN", "starting_structure": "a calculated one from the Alexandria database", "slab": {"atoms": 20, "thickness_A": 10.8, "surface_cell": {"a": 5.27, "b": 5.32, "gamma": 60.2}}}, "values": {"surface_energy_J_per_m2": 2.15, "work_function_eV": 4.75, "tensile_surface_stress_averaged_over_directions_N_per_m": 1.4, "outer_atoms_move_out_from_slab_middle_A": {"Mn": 0.05, "Ni": -0.09, "Pt": -0.02, "V": -0.02}, "moment_within_spheres_of_topmost_atoms_μB": {"Mn": 3.82, "Ni": 0.53, "V": 2.11}, "their_moment_within_spheres_in_the_crystal_μB": {"Mn": 3.44, "Ni": 0.4, "V": 1.84}}, "ground_state": {"method": "r²SCAN", "program": "dft", "energy_above_hull_meV_per_atom": 3, "magnetic_order": "ferrimagnetic"}, "run_times": {"this_property": ["The learned potential PET-OMat, first guess at the structure, which DFT may not use (4 atoms): 10 s on 4 vCPUs (Intel Xeon).", "The learned potential PET-OMat, screening and relaxations of candidate slabs, 3 runs (at most 96 atoms): from 24 s (1 face) to 61 s (12 faces) on 16 vCPUs (AMD EPYC), summing to 1.9 min.", "r²SCAN relaxation in a fixed cell, 3 runs (spin-polarised, cell with vacuum): from 35 s (20 atoms, 49 k-points, 4 steps) to 54 s (12 atoms, 100 k-points, 5 steps) on 16 vCPUs, summing to 2.3 min.", "r²SCAN single point, 6 runs (spin-polarised): from 21 s (4 atoms, 4,050 k-points) to 1.7 min (20 atoms, 121 k-points, cell with vacuum) on 16 vCPUs, summing to 5.2 min.", "Together these used 2.5 vCPU-hours.", "These runs were for 3 cuts of its faces together."]}}